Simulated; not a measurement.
{"formula": "Ca2CoRhO6", "space_group": "P-1", "property": "orbital make-up of the electronic states", "method": {"name": "r²SCAN+U (U = 2.3 eV on Co), with Löwdin's projections of the states", "program": "our DFT code", "known_error": "In our tests on eleven compounds of Cr to Ni, VASP's U, which acts on other orbitals than our DFT code's, gave the d states 1 to 9 points more of the valence edge, in one made the lowest empty state another band's, and moved the d states' centre up by up to 0.4 eV and the anion's p down by up to 0.6 in the five where those were compared, while another choice of orbitals often changes a share by 10 to 60% of itself."}, "notes": ["Our DFT code projects the states on free atoms' orbitals, made orthogonal by Löwdin's method, and our own script averages over energy, so counts and shares are approximate.", "A shell's centre is the mean energy of the middle 80% of its filled states, over all its element's atoms, and its marks are the means around their 10% and 90% points. Its count includes its share of the bonds, so a formally empty shell has one too.", "What a shell has below the lowest energy that is counted, as in the 2s bands of N, O and F, is left out, so its count can be short.", "Energies are from the Fermi level, and states are counted down to −12 eV. A shell may have gaps between its marks, so its centre is a mean and needn't be a level. Weight in a distant band can pull a mark far out, and the centre too.", "The U lowers the filled states of the shell that it acts on and raises the empty ones, so these figures depend on its size.", "Densities of states are of both spins, and are converged to about 5%, except beside narrow peaks and in dips. Those at the Fermi level are averaged over about 0.1 eV, so beside a steep edge they take in its tail.", "The rest of the states lies in shells that aren't named, such as most elements' outer s, or in no orbital, as between the atoms. Most metals' empty p shells aren't projected on, so their neighbours' counts and shares take in part of that weight.", "The empty d shell of Ca is projected on for the shares, and not for the counts.", "The d shell of Ca is wide enough to take in part of the neighbours' states, so its weight at the Fermi level can be too high.", "The remaining notes are on the crystal's structure and ground state.", "r²SCAN+U can choose the wrong magnetic order, or give one to a crystal that really has none."], "caution": "The crystal's structure or ground state is in some doubt; see the notes after the results.", "structure": {"cell": {"a": 5.363, "b": 5.408, "c": 5.385, "alpha": 119.54, "beta": 118.94, "gamma": 90.78}, "sites": [["Ca", "2i", 0.2643, 0.7653, 0.5172], ["Co", "1a", 0, 0, 0], ["Rh", "1e", 0.5, 0.5, 0], ["O", "2i", 0.1627, 0.6519, 0.9076], ["O", "2i", 0.3001, 0.1985, 0.0072], ["O", "2i", 0.3033, 0.2001, 0.5091]], "relaxed_in": "r²SCAN+U (U = 2.3 eV on Co)", "starting_structure": "a calculated one from the Alexandria database"}, "values": {"filled_shells": {"Co 3d": {"electrons_per_atom": 6.8, "centre_eV": -5.17, "lower_mark_eV": -7.4, "upper_mark_eV": -1.6}, "Rh 4d": {"electrons_per_atom": 6.7, "centre_eV": -4.45, "lower_mark_eV": -6.7, "upper_mark_eV": -0.7}, "O 2p": {"electrons_per_atom": 5.1, "centre_eV": -3.14, "lower_mark_eV": -6.2, "upper_mark_eV": -1.1}}, "states_at_the_fermi_level_per_eV_per_atom": 0.23, "mean_states_per_eV_per_atom_in_ranges_from_the_fermi_level": {"−1.5 to 0 eV": 0.55, "−0.3 to 0 eV": 0.21, "0 to 0.3 eV": 0.37, "0 to 1.5 eV": 0.28}, "shares_at_the_fermi_level_percent": {"O 2p": 46, "Rh 4d": 44, "Co 3d": 4, "Ca 3d": 2, "the rest": 3}, "states_at_the_fermi_level_per_eV_per_atom_of_its_element": {"Ca 3d": 0.028, "Co 3d": 0.096, "Rh 4d": 1.02, "O 2p": 0.18}}, "ground_state": {"method": "r²SCAN+U", "program": "our DFT code", "energy_above_hull_meV_per_atom": 73, "magnetic_order": "antiferromagnetic", "kind_of_order_is_decided_in_this_method": false}, "notes_on_the_results": {"notes": ["Within 1.5 eV of the Fermi level the density of states, per eV and atom and averaged over about 0.1 eV, is highest (0.90) at −0.90 eV. Within 1.5 eV of the Fermi level it is lowest (0.003) at +0.75 eV.", "The remaining notes are on the crystal's structure and ground state.", "The magnetic order is undecided, since the lowest states are too close to rank with confidence.", "In its magnetic order, a distortion shifts atoms by up to 0.02 Å, which is averaged out in the structure that is given.", "The electrons with a U may settle in several states, and this is the lowest that a search found in this cell.", "The crystal comes out as a metal with its U, which suits insulators: a U favours moments, and an order of charges or orbitals that would open a gap can be missed.", "The ground state leaves out spin–orbit coupling, which is strong on Rh, and can change or remove the moments, and with them the order and any gap."]}, "run_times": {"this_property": ["Our DFT code, r²SCAN+U single point with density of states, 2 runs (40 atoms, 147 k-points, 720-point k-mesh for the density of states, spin-polarised): 8.0 to 9.0 min each on 16 vCPUs (AMD EPYC).", "Of these, the runs added for the analysis of the shells (methods run: r²SCAN+U) used 2.1 vCPU-hours.", "Of these, the runs added for the analysis of the Fermi level (methods run: r²SCAN+U) used 2.4 vCPU-hours.", "A calculation may also rest on runs that weren't added for it."]}}